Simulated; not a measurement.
{"formula": "MoSe6ICl6", "space_group": "P-1", "property": "Bader charges", "method": {"name": "r²SCAN+U+rVV10 (U = 2.7 eV on Mo), with Bader's analysis of the density", "program": "our DFT code", "known_error": "In our tests on over 100 crystals, our DFT code's and VASP's mean charges of an element differed by 0.01 e in the median, and by about 0.3 e at most, in perchlorates, where our DFT code's match a calculation with all the electrons."}, "notes": ["Sites are numbered by element in the order of the structure's list, and are given only where an element's atoms differ by 0.05 e or more.", "A Bader charge is not an oxidation state: in a salt it's usually smaller, and in an alloy it also counts how the atoms share the space.", "Our own script averages the atoms' charges, and gives any maximum of the density on a bond between two like atoms of a non-metal or metalloid to those atoms.", "The values leave out spin–orbit coupling.", "The remaining notes are on the crystal's structure and ground state.", "r²SCAN+U+rVV10 can choose the wrong magnetic order, or give one to a crystal that really has none."], "caution": "The crystal's structure or ground state is in some doubt; see the notes after the results.", "structure": {"cell": {"a": 6.631, "b": 7.371, "c": 7.972, "alpha": 92.79, "beta": 98.57, "gamma": 94.92}, "sites": [["Mo", "1a", 0, 0, 0], ["Se", "2i", 0.3511, 0.7242, 0.6246], ["Se", "2i", 0.4323, 0.4798, 0.2252], ["Se", "2i", 0.4817, 0.2456, 0.6216], ["I", "1g", 0, 0.5, 0.5], ["Cl", "2i", 0.0934, 0.0164, 0.2963], ["Cl", "2i", 0.1297, 0.7161, 0.981], ["Cl", "2i", 0.3216, 0.1441, 0.9682]], "relaxed_in": "r²SCAN+U+rVV10 (U = 2.7 eV on Mo)", "starting_structure": "a guess, made by putting other elements into another crystal's structure, and relaxing or resizing it with learned potentials"}, "values": {"mean_charges_e": {"Mo": 2.14, "Se": 0.13, "I": 0.16, "Cl": -0.51}, "charges_of_unlike_sites_e": {"Se1": 0.11, "Se2": 0.17, "Se3": 0.1}, "mean_basin_volumes_Å3": {"Mo": 11.4, "Se": 26.6, "I": 41.1, "Cl": 28.4}}, "ground_state": {"method": "r²SCAN+U+rVV10", "program": "our DFT code", "energy_above_hull_meV_per_atom": 47, "magnetic_order": "ferromagnetic", "kind_of_order_is_decided_in_this_method": false}, "notes_on_the_results": {"notes": ["The remaining notes are on the crystal's structure and ground state.", "The magnetic order is undecided, since the lowest states are too close to rank with confidence.", "The gap depends on the order: in r²SCAN+U+rVV10 and on the same k-points, another state, with opposed spins and no net moment, has a gap that is 0.07 eV wider.", "The gap in r²SCAN+U+rVV10 may be too narrow, but a U on Mo or W can also open a gap in a crystal that is really a metal."]}, "run_times": {"this_property": ["Our DFT code, r²SCAN+U+rVV10 single point with Bader charges (14 atoms, 120 k-points, spin-polarised): 80 s on 16 vCPUs (Intel Xeon)."]}}